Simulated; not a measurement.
{"formula": "Sc2MgGaN", "space_group": "P4/mmm", "property": "relaxed structure and formation energy", "method": {"name": "r²SCAN", "program": "dft", "known_error": "On compounds other than oxides and halides in our tests, it missed measured formation enthalpies by 0.06 eV per atom and volumes by 1.6% on average. Its competing phases and elements may have used any of our builds. Put on one zero, their energies agreed within 0.13 meV per atom in nine of ten, but about one magnetic run in fifty ended in another state."}, "notes": ["A learned potential took the relaxation's first steps, and DFT finished it. No distortion of lower symmetry was looked for, except any that an order of spins or orbitals brings, so the crystal may be unstable against one.", "The hull is built from a list of measured and predicted phases of these elements, in the same method. Most of those were relaxed by a learned potential and then loosely by DFT, which in a few left the potential's cell as it was.", "In our tests the cohesive energies of 22 transition metals missed by 0.4 eV per atom on average, and a compound carries its elements' errors in proportion.", "The states at the Fermi level are averaged over about 0.1 eV.", "Our list of phases has no other structure of this formula, so none was compared."], "values": {"formation_energy_eV_per_atom": -1.083, "energy_above_hull_meV_per_atom": 78, "cohesive_energy_eV_per_atom": 4.56, "band_gap_eV": 0.0, "states_at_fermi_level_per_eV_per_atom": 0.08, "unenhanced_sommerfeld_coefficient_mJ_per_K2_per_mol_of_atoms": 0.18, "density_g_per_cm3": 4.07, "volume_Å3_per_atom": 16.14, "magnetic_order": "none", "dimensions_of_bonding": 3, "is_polar": false, "nearest_neighbours_Å": {"Mg–N": 2.1, "Sc–N": 2.19, "Sc–Ga": 3.04}, "neighbours": {"Sc": "2 N at 2.19 Å (180° apart), 4 Mg at 3.04 Å, 4 Ga at 3.04 Å and 4 Sc at 3.10 Å", "Mg": "2 N at 2.10 Å (180° apart), 8 Sc at 3.04 Å and 4 Ga at 3.10 Å", "Ga": "8 Sc at 3.04 Å and 4 Mg at 3.10 Å [cuboctahedron]", "N": "2 Mg at 2.10 Å and 4 Sc at 2.19 Å [NMg₂Sc₄ octahedron]"}, "lowest_mixture_of_other_formulas": [{"formula": "ScMgGa", "space_group": "P6_3/mmc", "share_of_atoms": 0.6, "formation_energy_eV_per_atom": -0.482, "structure_is_from": "OQMD"}, {"formula": "ScN", "space_group": "Fm-3m", "share_of_atoms": 0.4, "formation_energy_eV_per_atom": -2.18, "structure_is_from": "the Materials Project"}], "energy_above_that_mixture_meV_per_atom": 78}, "structure": {"cell": {"a": 4.384, "c": 4.198}, "sites": [["Sc", "2e", 0, 0.5, 0.5], ["Mg", "1a", 0, 0, 0], ["Ga", "1c", 0.5, 0.5, 0], ["N", "1b", 0, 0, 0.5]], "relaxed_in": "r²SCAN", "before_relaxation": {"source": "a calculated one from the Alexandria database", "space_group": "P4/mmm", "cell": {"a": 4.406, "c": 4.233}, "sites": [["Sc", "2e", 0, 0.5, 0.5], ["Mg", "1a", 0, 0, 0], ["Ga", "1c", 0.5, 0.5, 0], ["N", "1b", 0, 0, 0.5]]}}, "notes_on_the_results": {"notes": ["The formation energy is relative to hcp Sc (ferromagnetic in r²SCAN, unlike the real metal; the moments lower that metal by about 40 meV per Sc atom), hcp Mg, α-Ga and N₂ molecules.", "No lower state came from starting with parallel spins.", "Its electrons could fill whole bands, but these overlap the next by at least 0.73 eV."]}, "run_times": {"relaxation_and_ground_state": ["The learned potential PET-MAD, first guess at the structure, which DFT may not use (5 atoms): 13 s on 4 vCPUs (AMD EPYC).", "r²SCAN single point, 5 runs (5 atoms): from 5 s (384 k-points, light settings) to 8 s (384 k-points, spin-polarised, light settings) on 4 vCPUs (AMD EPYC), summing to 33 s.", "r²SCAN relaxation, 2 runs (5 atoms): 12 s (432 k-points, 6 steps) and 12 s (1,024 k-points, 4 steps) on 4 vCPUs (AMD EPYC).", "r²SCAN single point with band energies (5 atoms, 588 k-points, bands at 258 k-points): 9 s on 4 vCPUs (AMD EPYC).", "Together these used 5.3 vCPU-minutes."]}}